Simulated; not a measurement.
{"formula": "SiO2", "space_group": "I-42d", "property": "band gap", "method": {"name": "HSE06, without phonons or spin–orbit coupling, but for the values that name the coupling", "program": "dft"}, "notes": ["The remaining notes are on the crystal's structure and ground state.", "A real form can lie above another if it is made at high pressure or temperature. DFT can also misrank two forms, as r²SCAN puts rutile above anatase, and hcp Co above bcc."], "caution": "The crystal's structure or ground state is in some doubt; see the notes after the results.", "values": {"band_gap_eV": 7.72, "gap_type": "direct", "valence_top_at": "Γ", "conduction_bottom_at": "Γ", "least_direct_gap_eV": 7.72, "band_gap_with_spin_orbit_eV": 7.71}, "measured": ["Measured on SiO2 (phase not stated): band gap 9.0 eV (indirect).", "Measured on SiO2 (amorphous, fused silica): band gap 9.0 eV (298 K).", "Measured on SiO2 (P42/mnm): optical gap 8.75 eV (single crystal, 290 K, optical absorption threshold)."], "structure": {"cell": {"a": 4.946, "c": 7.314}, "sites": [["Si", "4a", 0, 0, 0], ["O", "8d", 0.0981, 0.25, 0.125]], "relaxed_in": "r²SCAN", "starting_structure": "a calculated one from the Open Quantum Materials Database"}, "ground_state": {"method": "r²SCAN", "program": "dft", "energy_above_hull_meV_per_atom": 6, "band_gap_eV": 6.56, "magnetic_order": "none"}, "notes_on_the_results": {"notes": ["The gap with spin–orbit coupling is HSE06's, less the 0.01 eV that the coupling takes from the gap in r²SCAN on this structure.", "The remaining notes are on the crystal's structure and ground state.", "The crystal's relaxation began in space group Cc with 6 atoms in the primitive cell, and ended within 0.03 Å of the higher symmetry of space group I-42d.", "The crystal lies 6 meV per atom above another structure of this formula, a measured one (COD 9005017) in space group P3_221."], "on_the_method": {"known_error": "In our tests on 19 crystals other than halides to which it gave over 6 eV, HSE06 missed the measured gap, mostly an edge of absorption, by 0.65 eV on average, and was usually too narrow."}}, "run_times": {"this_property": ["HSE06 single point with band energies (6 atoms, 60 k-points, bands at 4 k-points): 8 s on 16 vCPUs (Intel Xeon).", "r²SCAN+SOC single point with band energies (6 atoms, 5×5×5 k-mesh, with a search for the band edges over many further k-points): 11 s on 16 vCPUs (Intel Xeon).", "Together these used 5.1 vCPU-minutes.", "Of these, the runs added for a study of the band edges with spin–orbit coupling (methods run: r²SCAN+SOC) used 2.9 vCPU-minutes.", "A calculation may also rest on runs that weren't added for it."]}}